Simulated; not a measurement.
{"formula": "Hf2ON2", "space_group": "P1", "property": "point defect", "of": {"defect": "C on O's site", "site": ["O", "1a", 0.2181, 0.737, 0.2147]}, "method": {"name": "r²SCAN supercell at one k-point, searched from several starting structures in PBEsol, relaxed in VASP, given its energies by single points in our DFT code, corrected for its size, and set against HSE06's band edges", "program": "VASP 6.6.1 for the supercells' structures, with our DFT code for their energies, our DFT code for the band edges and the permittivity, and pydefect 0.10.1 for the correction", "known_error": "Twenty-four acceptors' levels were 0.26 eV from measured ones on average, and mostly too deep; formation energies were 0.5 eV off for Schottky and Frenkel pairs, nearly all in halides, and a like calculation of neutral oxygen vacancies was 0.8 eV off. All those tests but the oxygen vacancies' had VASP's energies for the supercells, and not our DFT code's. The cells weren't relaxed again in our DFT code, which would usually change the energies only slightly. A capture's relaxation and emission peak are more sensitive to that."}, "notes": ["No charge more positive than +4 was calculated, though it may reach one, so a level may be missing, and the formation energy too high. Only the nearest neighbours are listed, so longer bonds may be left out. HSE06 often makes so wide a gap too narrow, by a few tenths of an eV or, in the widest, by over 2 eV, so levels may lie further from one edge or both than is given, and one just inside the true gap may be missed. The edges' error also passes into the formation energies of charged states, and of those with a shallow or localised carrier.", "The remaining notes are on the crystal's structure and ground state.", "The gap in r²SCAN is typically 20 to 30% too narrow, by our tests."], "caution": "Some of these results are doubtful; see the notes after them.", "values": {"host_band_gap_eV": 3.17, "stable_charges": [4, -2], "further_charges_may_be_stable": true, "transition_levels": [{"charges": "+4/-2", "above_valence_band_eV": 1.49, "below_conduction_band_eV": 1.68}], "formation_energy_with_fermi_level_at_valence_band_top_eV": {"+4": -2.48, "+3": -0.58, "+2": null, "+1": 2.27, "0": 3.88, "-1": 4.99, "-2": 6.43}, "formation_energy_with_fermi_level_in_mid_gap_eV": 3.26, "growth_for_these_energies": {"favours_the_defect": "most", "chemical_potentials_from_elements_at_0_K_eV": {"C": 0.0, "O": -4.58}, "in_equilibrium_with": ["elemental C", "solid Hf₃N₄ from the Materials Project", "solid Hf₂CN from our own calculations"]}, "capture_of_a_carrier": {"charge_before": -1, "captures": "electron", "zero_phonon_line_eV": 1.73, "relaxation_energy_eV": null, "mean_phonon_energy_meV": null, "huang_rhys_factor": null, "classical_barrier_to_nonradiative_capture_eV": null, "emission_peak_if_radiative_eV": null, "emission_width_at_300_K_eV": null}}, "structure": {"cell": {"a": 8.689, "b": 8.705, "c": 8.704, "alpha": 109.6, "beta": 109.45, "gamma": 109.24}, "sites": [["Hf", "1a", 0, 0, 0], ["Hf", "1a", 0.0036, 0.509, 0.5024], ["Hf", "1a", 0.0485, 0.2622, 0.7332], ["Hf", "1a", 0.2193, 0.4714, 0.1884], ["Hf", "1a", 0.2426, 0.21, 0.4716], ["Hf", "1a", 0.2614, 0.7278, 0.9696], ["Hf", "1a", 0.2842, 0.9717, 0.7633], ["Hf", "1a", 0.4716, 0.1842, 0.2251], ["Hf", "1a", 0.4976, 0.427, 0.9391], ["Hf", "1a", 0.5028, 0.9376, 0.4332], ["Hf", "1a", 0.5329, 0.755, 0.7152], ["Hf", "1a", 0.7135, 0.4679, 0.6879], ["Hf", "1a", 0.7543, 0.712, 0.4826], ["Hf", "1a", 0.7638, 0.2411, 0.983], ["Hf", "1a", 0.7929, 0.9817, 0.2628], ["Hf", "1a", 0.966, 0.6921, 0.2267], ["O", "1a", 0.2181, 0.737, 0.2147], ["O", "1a", 0.2675, 0.2728, 0.2509], ["O", "1a", 0.4764, 0.4942, 0.7071], ["O", "1a", 0.5198, 0.995, 0.7045], ["O", "1a", 0.7063, 0.6915, 0.2039], ["O", "1a", 0.7351, 0.9845, 0.0087], ["O", "1a", 0.7841, 0.9939, 0.5165], ["O", "1a", 0.9798, 0.4867, 0.7519], ["N", "1a", 0.0088, 0.2545, 0.4631], ["N", "1a", 0.023, 0.7732, 0.5079], ["N", "1a", 0.0232, 0.9498, 0.2317], ["N", "1a", 0.2067, 0.9504, 0.9643], ["N", "1a", 0.2442, 0.1803, 0.7019], ["N", "1a", 0.2885, 0.71, 0.7361], ["N", "1a", 0.2988, 0.4987, 0.9874], ["N", "1a", 0.4777, 0.6789, 0.4401], ["N", "1a", 0.4879, 0.1847, 0.4888], ["N", "1a", 0.5248, 0.9567, 0.2013], ["N", "1a", 0.5279, 0.2348, 0.0209], ["N", "1a", 0.7202, 0.4496, 0.4306], ["N", "1a", 0.7634, 0.4649, 0.9413], ["N", "1a", 0.7921, 0.7531, 0.7483], ["N", "1a", 0.9758, 0.2032, 0.9232], ["N", "1a", 0.9959, 0.4529, 0.2464]], "relaxed_in": "r²SCAN", "starting_structure": "a calculated one from the Materials Project"}, "ground_state": {"method": "r²SCAN", "program": "our DFT code", "energy_above_hull_meV_per_atom": 0, "magnetic_order": "none"}, "notes_on_the_results": {"notes": ["Charges from +4 to −2 were calculated, in a supercell of 80 atoms whose images lie 10.0 Å apart. There, at one mean-value k-point, away from Γ, VASP relaxed 25 defect structures with PBEsol, and then, with r²SCAN, the best at each charge that the defect held. A relaxation stops, often at its first step in the second functional, once it is predicted to gain under 4 meV more in the first or 8 meV in the second, and that gain is counted. One that runs out of steps may have up to 50 meV left. The size correction (after Kumagai and Oba) uses a static permittivity of 23 to 25 by axis. Of three sites it is on the one that is lowest at a charge of −2, by 0.09 and 0.10 eV in PBEsol. Its other charges were started only there, and on another site its levels may differ. Of the eight sites that O has, only three were calculated.", "Aligned by the mean electrostatic potential, HSE06's valence-band top lies 0.46 eV below r²SCAN's, and its conduction-band bottom 0.25 eV above r²SCAN's, whose gap is 2.45 eV with the supercell's settings. These values leave out spin–orbit coupling, which hardly changes the ground state's gap. Unless it is said below, a deep level stays put while those edges move, so its depth changes by that edge's shift.", "The formation energies and levels are from single points in our DFT code with r²SCAN, at the same k-point, on the structures that VASP relaxed: the perfect cell's and the defect's at charges of +4, +3, +2, +1, 0, −1 and −2, and also as the trapped hole distorts it. The elements' energies are our DFT code's too, as the chemical potentials are. The structures, the spins, the orbitals that decide which states count and the relaxation that follows a capture are VASP's. So are r²SCAN's own gap and band edges above.", "The level (+4/−2) takes more than one electron at once, but a charge between may be stable, so a negative U isn't shown.", "At a charge of −2, it has 4 Hf at 2.10 to 2.18 Å, where O had 4 Hf at 2.14 to 2.27 Å. At a charge of +4, it has 2 N at 1.33 to 1.39 Å and 1 Hf at 2.31 Å, where O had 4 Hf at 2.14 to 2.27 Å (of which 3 Hf are now 2.58 to 4.06 Å away), and lies 1.7 Å off the site, and one N atom has moved 0.8 Å towards the defect's site.", "At a charge of 0 it or the atoms near it can rearrange, but the best such structure that was found misses being stable by 0.42 eV where it comes nearest: it has 1 N at 1.62 Å and 3 Hf at 2.10 to 2.35 Å, where O had 4 Hf at 2.14 to 2.27 Å (of which 1 Hf is now 3.31 Å away), and lies 1.0 Å off the site.", "At a charge of −1 the defect can capture an electron from the conduction-band bottom, which frees 1.73 eV. The energy that the atoms then give to phonons is too sensitive to the small forces that were left on the initial structure, so it isn't given, and nor is what follows from it. Any error in HSE06's gap passes into these energies. This capture is at the level (−1/−2), 1.44 eV above the valence-band top and 1.73 eV below the conduction-band bottom. That isn't among the levels above, since the state at a charge of −1 misses being stable by 0.05 eV where it comes nearest. In that state, with one unpaired electron and 43% of the atoms' spin on one C, it has 4 Hf at 2.13 to 2.28 Å, where O had 4 Hf at 2.14 to 2.27 Å.", "N₂ and O₂ are taken as no richer than at 1000 K and 1 bar, and all else is at 0 K. With the Fermi level near enough to the valence-band top its energy is below zero, so it would form until it had pushed the Fermi level back.", "Another form of this crystal is 2 meV per atom lower, so this one may be unstable to a distortion that this supercell can't hold.", "With two or more holes, this defect may have a lower structure than the search found, since the atoms around it can then bond or move in more ways than were tried. So the values that this is likeliest to change aren't given, and the others are for the structures that were found."]}, "run_times": {"this_property": ["Our DFT code, r²SCAN single point (40 atoms, 3×3×3 k-mesh): 23 s on 16 vCPUs (AMD EPYC).", "Our DFT code, HSE06 single point with band energies (40 atoms, 3×3×3 k-mesh, bands at 1 k-point): 13 min on 32 vCPUs (Intel Xeon).", "Our DFT code, r²SCAN single point with band energies (40 atoms, 48 k-points, bands at 4 k-points): 51 s on 16 vCPUs (AMD EPYC).", "Our DFT code, r²SCAN DFPT Γ-point phonons, permittivity and Born charges with their ground state (40 atoms, 3×3×3 k-mesh, further k-points of its own for the field's response): 11 min on 16 vCPUs (AMD EPYC).", "pydefect, finite-size charge corrections, 37 runs: 2 to 5 s each on 4 vCPUs, summing to 89 s.", "Our DFT code, r²SCAN single point, 9 runs (80 atoms, 1 k-point): from 36 s to 2.0 min (spin-polarised, charged cell) on 4 vCPUs (Intel Xeon), summing to 12 min.", "Our DFT code, r²SCAN single point with band energies (40 atoms, 48 k-points, bands at 12 k-points): 3.7 min on 4 vCPUs (Intel Xeon).", "Its runs, timed or not, include those on the perfect crystal, and any on an element, but not those behind its hull of competing phases."]}}